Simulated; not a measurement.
{"series": "Zn in place of Au at the dislocations of Au", "what_changes": "the dislocation", "about": "These values are gathered from the members' own records, and the series may have further members that aren't given here. A pair of members is compared in the methods that have both. The methods disagree on it if two put it in opposite orders, each by more than any stated margin, and it's otherwise too close to tell if one is within that margin. Signs are counted likewise. A percentage is null where the mean size is within the margin. Agreement between methods doesn't show that they're right.", "quantities": [{"quantity": "the binding energy at the best place found, in eV (positive for attraction)", "methods_and_checks": ["Plane-wave PAW DFT, on periodic arrays of dislocations 1 to 4 nm apart. PBEsol relaxed the structures, or RPBE those of Fe, Co and Ni, and the other methods are single points. This kind of calculation narrowly missed its check against measurements. r²SCAN gave 9 of 13 bindings within a factor of 1.5 (median error 18%), while H in Al, N in Fe, O in Ta and Ag in Al were 36 to 70% too weak. Differences between like cases had 13 of 16 signs right, but a median error of 53%, where 50% was allowed. That covers only the hosts Al, Fe, Ni, Cu, Ag, Ta and W."], "members": [{"member": "1/2⟨110⟩ 60° dislocation", "PBEsol": 0.11, "r²SCAN": 0.09, "RPBE": 0.06}, {"member": "1/2⟨110⟩ edge dislocation", "PBEsol": 0.13, "r²SCAN": 0.14, "RPBE": 0.11}], "agreement": {"margin": 0.03, "all methods": {"on_each_member's_sign": {"agree": 2, "disagree": 0}, "on_each_pair's_order": {"agree": 0, "disagree": 0, "too_close_to_tell": 1}}, "r²SCAN against PBEsol": {"on_each_member's_sign": {"agree": 2, "disagree": 0}, "on_each_pair's_order": {"agree": 0, "disagree": 0, "too_close_to_tell": 1}, "mean_difference": -0.005, "mean_absolute_difference_as_percent_of_the_mean_size": 12.5, "mean_absolute_difference_in_changes_between_members_as_percent_of_their_mean_size": null}, "RPBE against PBEsol": {"on_each_member's_sign": {"agree": 2, "disagree": 0}, "on_each_pair's_order": {"agree": 0, "disagree": 0, "too_close_to_tell": 1}, "mean_difference": -0.035, "mean_absolute_difference_as_percent_of_the_mean_size": 29.2, "mean_absolute_difference_in_changes_between_members_as_percent_of_their_mean_size": null}}}]}